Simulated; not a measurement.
{"material": "P2₁3 RhSi(100) on P6₃/mmc Ti(10-10)", "family": "joints between two conductors", "design": {"substrate": "Ti", "film": "RhSi", "fit": 1}, "method": "One abrupt interface between two stoichiometric slabs in vacuum, at 0 K, with the film strained to the substrate. Indices are on the axes of each space group's standard setting. Each crystal was relaxed beforehand in r²SCAN+rVV10 in VASP. The learned potential PET-MAD ranked its faces and endings, and with D3 chose the arrangement, and but for magnetic metals and some other magnets set the film's thinning and inner displacements and each slab's far face, which DFT holds as they are. r²SCAN+rVV10 in our DFT code (PAW, 480 eV, dipole correction) relaxed up to 6 Å on each side of the interface, and the same atoms of each slab alone, for up to three pairs of endings. The values are those of the pair with the highest work of separation less the cost of its two cuts, which is the potential's less what the bare slabs gain in DFT.", "check_against_measurements": {"summary": "The works were compared with published values for 30 pairs. The 6 pairs of solid elements, whose values rest on estimated surface energies, were 0.27 J/m² off (root mean square), but the 24 of a metal on a carbide, nitride or boride, mostly measured as liquid drops and then raised by 28% (the median by which the solid metals' calculated surface energies exceed their liquids' measured surface tensions), were 1.3 J/m² too high on average, and their differences hardly beat predicting none (1.15 against 1.26 J/m²). The work functions of 41 faces, nearly all of elements, were 0.31 eV off, and 0.11 eV too low on average. Works between other compounds, and the distance, are unchecked. About a fifth of the library was added after this comparison: most of its magnets, ordered alloys and semimetals, every crystal of over 24 atoms, and those with Pr, Nd or a noble gas.", "properties": {"work of separation": {"bar": "missed, with an error in a change of 1.18 J/m², against a bar of 0.45 and 1.44 for predicting no change", "least_change_taken_as_resolved": "1.45 J/m²"}, "contact potential": {"bar": "missed, with an error in a change of 0.41 eV, against a bar of 0.30 and 0.82 for predicting no change", "least_change_taken_as_resolved": "0.45 eV"}}}, "warnings": ["Nothing tests how far the two crystals would react in time, or whether this interface could be grown. Other faces, endings or oxygen contents can give very different values."], "substrate": {"formula": "Ti", "space_group": "P6_3/mmc", "lattice_lengths_A": [2.93, 2.93, 4.638], "face": "(10-10)", "cells_in_the_ending": 1, "outer_planes_before_relaxing": "Ti, Ti at 0.8 Å, Ti at 2.5 Å", "bare_work_function_eV": 3.96}, "film": {"formula": "RhSi", "space_group": "P2_13", "lattice_lengths_A": [4.678, 4.678, 4.678], "face": "(100)", "cells_in_the_ending": 1, "outer_planes_before_relaxing": "RhSi, RhSi at 0.9 Å, RhSi at 2.3 Å", "on_the_relaxed_bare_face": "each element's outermost atom lies at a depth of 0.0 Å for Rh and 0.0 Å for Si", "note": "The lattice lengths are the unstrained crystal's, and the bare levels the strained film's.", "bare_work_function_eV": 4.66}, "fit": "3 cells of RhSi(100) on 5 of Ti(10-10), with [010] along [0001], in 67.9 Å² and 110 atoms; the film is strained by +4.4% and −0.9% in the plane and −1.0% along its normal", "values": {"work_of_separation_J_per_m2": 4.04, "shortest_distance_across_A": 2.44, "contact_potential_eV": 0.7}, "standard_errors": {}, "definitions": {"work_of_separation_J_per_m2": "The energy to part the interface into two relaxed slabs, with the film still strained.", "shortest_distance_across_A": "The shortest distance between an atom of the substrate and one of the film.", "contact_potential_eV": "The film's work function less the substrate's, on the bare faces that join."}, "search": ["the learned potential PET-MAD, with D3's dispersion, relaxed 32 placings, and has a work of separation of 4.39 J/m² for this one", "Ti ends, before relaxing and in one cell of its face, in Ti, Ti at 0.8 Å, Ti at 2.5 Å", "RhSi ends, before relaxing and in one cell of its face, in RhSi, RhSi at 0.9 Å, RhSi at 2.3 Å", "RhSi is chiral, and the search may have laid it in either hand"], "other_endings": [], "bonding": "shortest distance across 2.44 Å (Rh–Ti, the film's atom first); contacts within 1.17 times their covalent radii and 0.7 Å of both atoms' shortest: Rh–Ti 20.6 per nm² at 2.44–3.28 Å, Si–Ti 20.6 per nm² at 2.46–3.01 Å", "structure": {"cell_A": [[0.0, 4.638, 0.0], [-14.65, 0.0, 0.0], [0.0, 0.0, 35.84]], "symbols": "Ti Ti Ti Ti Ti Ti Ti Ti Ti Ti Ti Ti Ti Ti Ti Ti Ti Ti Ti Ti Ti Ti Ti Ti Ti Ti Ti Ti Ti Ti Ti Ti Ti Ti Ti Ti Ti Ti Ti Ti Ti Ti Ti Ti Ti Ti Ti Ti Ti Ti Rh Si Si Rh Rh Si Si Rh Rh Si Si Rh Rh Si Si Rh Rh Si Si Rh Rh Si Si Rh Rh Si Si Rh Rh Si Si Rh Rh Si Si Rh Rh Si Si Rh Rh Si Si Rh Rh Si Si Rh Rh Si Si Rh Rh Si Si Rh Rh Si Si Rh", "substrate_atoms": 50, "positions_from_the_learned_potential_A": [[-8.8, 3.48, 6.84], [-10.26, 1.16, 7.64], [-10.26, 3.48, 9.23], [-11.72, 1.16, 10.04], [-8.79, 3.48, 11.73], [-10.26, 1.16, 12.58], [-10.18, 3.43, 14.35], [-11.72, 1.12, 14.95], [-8.58, 3.51, 16.78], [-10.25, 1.44, 17.23], [-5.87, 3.48, 6.84], [-7.33, 1.16, 7.64], [-7.33, 3.48, 9.23], [-8.79, 1.16, 10.04], [-5.86, 3.48, 11.73], [-7.32, 1.16, 12.58], [-7.25, 3.47, 14.27], [-8.78, 1.12, 14.99], [-5.76, 3.45, 16.96], [-7.32, 1.15, 17.52], [-2.94, 3.48, 6.84], [-4.4, 1.16, 7.64], [-4.4, 3.48, 9.23], [-5.86, 1.16, 10.04], [-2.93, 3.48, 11.73], [-4.39, 1.16, 12.58], [-4.32, 3.49, 14.49], [-6.01, 1.15, 15.05], [-2.77, 3.71, 17.08], [-4.3, 1.21, 16.9], [-0.01, 3.48, 6.84], [-1.47, 1.16, 7.64], [-1.47, 3.48, 9.23], [-2.93, 1.16, 10.04], [-0.0, 3.48, 11.73], [-1.46, 1.16, 12.58], [-1.41, 3.47, 14.31], [-2.71, 1.15, 15.0], [-14.47, 3.62, 16.77], [-1.38, 1.52, 17.47], [-11.73, 3.48, 6.84], [-13.19, 1.16, 7.64], [-13.19, 3.48, 9.23], [-0.0, 1.16, 10.04], [-11.72, 3.48, 11.73], [-13.18, 1.16, 12.58], [-13.1, 3.46, 14.32], [-14.64, 1.17, 14.97], [-11.54, 3.68, 16.9], [-13.07, 1.27, 17.22], [-6.65, 2.42, 28.99], [-7.46, 0.04, 29.0], [-9.06, 2.46, 28.39], [-5.02, 0.12, 28.21], [-7.51, 0.96, 26.78], [-6.6, 3.32, 26.82], [-4.99, 0.98, 25.98], [-8.97, 3.3, 25.9], [-6.5, 2.41, 24.58], [-7.43, 0.08, 24.53], [-9.05, 2.37, 23.71], [-5.12, 0.09, 23.65], [-7.53, 0.96, 22.29], [-6.62, 3.29, 22.26], [-5.03, 1.03, 21.44], [-9.03, 3.21, 21.43], [-6.5, 2.38, 20.0], [-7.41, 0.02, 19.96], [-8.88, 2.32, 19.22], [-5.02, 0.13, 19.14], [-1.76, 2.42, 28.99], [-2.58, 0.04, 29.0], [-4.17, 2.46, 28.39], [-0.14, 0.12, 28.21], [-2.63, 0.96, 26.78], [-1.71, 3.32, 26.82], [-0.11, 0.98, 25.98], [-4.09, 3.3, 25.9], [-1.62, 2.41, 24.58], [-2.55, 0.08, 24.53], [-4.18, 2.42, 23.7], [-0.2, 0.07, 23.58], [-2.7, 1.01, 22.34], [-1.79, 3.33, 22.3], [-0.03, 1.02, 21.39], [-4.11, 3.33, 21.39], [-1.71, 2.39, 20.11], [-2.66, 0.15, 19.84], [-4.09, 2.47, 19.13], [-0.34, 0.04, 19.17], [-11.53, 2.42, 28.99], [-12.34, 0.04, 29.0], [-13.94, 2.46, 28.39], [-9.91, 0.12, 28.21], [-12.4, 0.96, 26.78], [-11.48, 3.32, 26.82], [-9.88, 0.98, 25.98], [-13.85, 3.3, 25.9], [-11.39, 2.41, 24.58], [-12.32, 0.08, 24.53], [-13.91, 2.42, 23.67], [-9.98, 0.08, 23.63], [-12.37, 1.02, 22.3], [-11.44, 3.27, 22.15], [-9.99, 0.96, 21.36], [-13.72, 3.35, 21.31], [-11.49, 2.23, 19.7], [-12.37, 4.56, 19.37], [-14.06, 2.42, 19.17], [-9.74, 4.58, 19.14]], "relaxed_positions_A": [[-8.8, 3.48, 6.84], [-10.26, 1.16, 7.64], [-10.26, 3.48, 9.23], [-11.72, 1.16, 10.04], [-8.79, 3.48, 11.73], [-10.26, 1.16, 12.58], [-10.25, 3.48, 14.32], [-11.76, 1.16, 15.0], [-8.64, 3.51, 16.84], [-10.31, 1.4, 17.35], [-5.87, 3.48, 6.84], [-7.33, 1.16, 7.64], [-7.33, 3.48, 9.23], [-8.79, 1.16, 10.04], [-5.86, 3.48, 11.73], [-7.32, 1.16, 12.58], [-7.35, 3.49, 14.26], [-8.82, 1.18, 15.04], [-5.85, 3.42, 17.0], [-7.34, 1.14, 17.54], [-2.94, 3.48, 6.84], [-4.4, 1.16, 7.64], [-4.4, 3.48, 9.23], [-5.86, 1.16, 10.04], [-2.93, 3.48, 11.73], [-4.39, 1.16, 12.58], [-4.38, 3.5, 14.51], [-6.05, 1.19, 15.04], [-2.72, 3.64, 17.09], [-4.32, 1.17, 16.98], [-0.01, 3.48, 6.84], [-1.47, 1.16, 7.64], [-1.47, 3.48, 9.23], [-2.93, 1.16, 10.04], [0.0, 3.48, 11.73], [-1.46, 1.16, 12.58], [-1.43, 3.47, 14.3], [-2.74, 1.15, 15.05], [-14.41, 3.57, 16.8], [-1.38, 1.47, 17.54], [-11.73, 3.48, 6.84], [-13.19, 1.16, 7.64], [-13.19, 3.48, 9.23], [-0.0, 1.16, 10.04], [-11.72, 3.48, 11.73], [-13.18, 1.16, 12.58], [-13.18, 3.49, 14.3], [-14.68, 1.16, 15.0], [-11.53, 3.59, 17.0], [-13.1, 1.21, 17.27], [-6.64, 2.38, 29.06], [-7.45, 0.0, 29.07], [-9.05, 2.42, 28.47], [-5.01, 0.08, 28.28], [-7.5, 0.92, 26.86], [-6.59, 3.28, 26.9], [-4.99, 0.94, 26.05], [-8.96, 3.27, 25.98], [-6.5, 2.37, 24.66], [-7.43, 0.05, 24.6], [-9.04, 2.34, 23.77], [-5.09, 0.05, 23.73], [-7.5, 0.94, 22.35], [-6.58, 3.25, 22.3], [-5.02, 0.97, 21.51], [-8.99, 3.2, 21.48], [-6.42, 2.31, 20.03], [-7.39, -0.03, 19.96], [-8.85, 2.31, 19.28], [-5.0, 0.07, 19.13], [-1.75, 2.38, 29.06], [-2.57, 0.0, 29.07], [-4.16, 2.42, 28.47], [-0.13, 0.08, 28.28], [-2.62, 0.92, 26.86], [-1.7, 3.28, 26.9], [-0.1, 0.94, 26.05], [-4.08, 3.27, 25.98], [-1.61, 2.37, 24.66], [-2.54, 0.05, 24.6], [-4.16, 2.39, 23.76], [-0.16, 0.05, 23.68], [-2.68, 0.97, 22.4], [-1.74, 3.29, 22.35], [-0.04, 0.97, 21.46], [-4.1, 3.32, 21.44], [-1.68, 2.33, 20.14], [-2.65, 0.1, 19.88], [-4.01, 2.43, 19.17], [-0.33, -0.02, 19.21], [-11.52, 2.38, 29.06], [-12.33, 0.0, 29.07], [-13.93, 2.42, 28.47], [-9.9, 0.08, 28.28], [-12.39, 0.92, 26.86], [-11.47, 3.28, 26.9], [-9.87, 0.94, 26.05], [-13.85, 3.27, 25.98], [-11.38, 2.37, 24.66], [-12.31, 0.05, 24.6], [-13.87, 2.38, 23.74], [-9.95, 0.04, 23.72], [-12.34, 0.97, 22.35], [-11.42, 3.23, 22.21], [-9.94, 0.92, 21.45], [-13.74, 3.3, 21.4], [-11.48, 2.22, 19.8], [-12.38, 4.58, 19.5], [-14.0, 2.4, 19.22], [-9.78, 4.54, 19.21]], "largest_force_eV_per_A": 0.034}, "run_times": ["structure search with the learned potential PET-MAD and D3 (110 atoms): 194 s on 16 vCPUs (AMD EPYC).", "r²SCAN+rVV10 relaxation of a slab in our DFT code, 3 runs (50 to 110 atoms): 71 to 368 s each on 16 vCPUs (AMD EPYC, Intel Xeon).", "r²SCAN+rVV10 single point of a slab in our DFT code, 3 runs (50 to 110 atoms): 26 to 168 s each on 16 vCPUs (AMD EPYC, Intel Xeon)."]}